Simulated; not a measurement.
{"formula": "KNaHfBr6", "space_group": "P-31c", "property": "refractive index and optical absorption", "method": {"name": "r²SCAN+rVV10 by independent particles, moved to HSE06's gap, without excitons, local fields, phonons or spin–orbit coupling", "program": "dft", "known_error": "In our tests on 54 crystals with direct gaps over 1.2 eV, it missed the refractive index measured below the gap by 3% on average, while Abbe numbers were about a quarter too high, and absorption near the edge was often only half the measured."}, "notes": ["The onsets rest on HSE06's gap, which is too narrow in such halides, and leave out excitons, which lower a real edge and so take back part of that error. In our tests on five, that gap lay from 1.5 eV under the measured edge of absorption to 0.3 above it.", "The remaining notes are on the crystal's structure and ground state.", "The gap of a halide in r²SCAN+rVV10 is typically 25 to 35% too narrow, by our tests.", "With spin–orbit coupling a gap in r²SCAN+rVV10 is usually too narrow, so it needn't be nearer the real one than the gap without."], "caution": "Some of these results are doubtful; see the notes after them.", "values": {"refractive_index_at_long_wavelengths": 1.8, "electronic_permittivity": 3.25, "refractive_index_at_589_nm": 1.85, "birefringence_at_long_wavelengths": 0.001, "birefringence_at_589_nm": 0.003, "abbe_number": 23, "onset_of_direct_absorption_at_1_per_μm_eV": 4.67, "onset_above_band_gap_eV": 0.03, "onset_of_direct_absorption_at_10_per_μm_eV": 4.71, "direct_absorption_at_589_nm_per_μm": 0, "efficiency_of_an_ideal_solar_cell_0.5_μm_thick_by_direct_absorption_percent": 0.0}, "structure": {"cell": {"a": 7.251, "c": 13.263}, "sites": [["K", "2b", 0, 0, 0], ["Na", "2c", "1/3", "2/3", 0.25], ["Hf", "2d", "2/3", "1/3", 0.25], ["Br", "12i", 0.0315, 0.3837, 0.635]], "relaxed_in": "r²SCAN+rVV10", "starting_structure": "a calculated one from the Alexandria database"}, "ground_state": {"method": "r²SCAN+rVV10", "program": "dft", "energy_above_hull_meV_per_atom": 28, "magnetic_order": "none"}, "notes_on_the_results": {"notes": ["Every transition is moved up by 0.80 eV, which makes the least direct gap 4.67 eV, as in HSE06. The band gap in HSE06 is 4.64 eV, and without phonons nothing is absorbed between the two.", "The transition across r²SCAN+rVV10's least direct gap, at M, is weak: its Kane energy 2|p|²/m is 0.21 eV, as a mean over polarisations (0.27 across c and 0.08 along c). That is summed over the 2 transitions within about 0.03 eV of the lowest. The first transition at that point whose mean Kane energy is 1 eV or more lies 0.41 eV higher. But absorption is strong just above that gap, so the transition across the least direct gap doesn't describe the edge.", "Up to 12 eV, the mean ε₂, smoothed by 0.1 eV, has peaks of 5.9 at 5.3 eV, 3.7 at 7.4 eV and 5.1 at 8.7 eV.", "Spin–orbit coupling, which is left out, narrows the least direct gap by 0.18 eV, and may move the onsets by as much."]}, "run_times": {"this_property": ["HSE06 single point with band energies (18 atoms, 12 k-points, bands at 3 k-points): 28 s on 16 vCPUs (AMD EPYC).", "r²SCAN+rVV10 single point with independent-particle optics (18 atoms, 48 k-points, 200 bands, k·p interpolation between the k-points): 1.7 min on 4 vCPUs (Intel Xeon).", "r²SCAN+rVV10 single point with independent-particle optics (18 atoms, 48 k-points, 1 k-point for the optics, 59 empty bands): 27 s on 4 vCPUs (AMD EPYC).", "Together these used 16 vCPU-minutes."]}}